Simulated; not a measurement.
{"formula": "La4RuGe", "space_group": "C2/c", "property": "Mössbauer parameters", "of": {"nucleus": "99Ru"}, "method": {"name": "r²SCAN", "program": "dft", "known_error": "In our tests its isomer shifts missed 11 measured ones by 0.06 mm/s on average, of a range of 1.9."}, "notes": ["The parameters are for atoms at rest. Velocities are for the γ ray of 89.4 keV. The coupling is eQVzz, for the excited level's tabulated quadrupole moment Q of +231 mb (Stone, IAEA, INDC(NDS)-0833, 2021).", "The hyperfine field rests on the calculated magnetic order, leaves out its orbital and dipolar parts, which can be as large, and isn't given as a value. In our tests on two oxides, with parallel spins, it was 0.9 and 2.9 times the measured one.", "The isomer shift is against Ru metal, from the density at the nucleus by a straight line that is fitted to the measured shifts of 11 sites. Four of those are complex ions, which we calculated in salts of our own choice. We haven't compared this nucleus's calculated couplings with measured ones.", "The gradients are those of the magnetic state, whose order, uneven filling of the orbitals or slight distortion can give a site a gradient or an asymmetry that the structure's symmetry forbids."], "caution": "The crystal's structure or ground state is in some doubt; see the notes after the results.", "values": {"sites": {"Ru": {"isomer_shift_mm_per_s": 0.13, "quadrupole_coupling_mm_per_s": 1.16, "Vzz_1e21_V_per_m2": 15.0, "asymmetry": 0.06, "Vzz_axis": "at 27° to its shortest bond (to La)", "contact_hyperfine_field_T": null}}}, "structure": {"cell": {"a": 9.106, "b": 14.188, "c": 6.461, "beta": 121.23}, "sites": [["La", "8f", 0.1205, 0.1856, 0.0816], ["La", "8f", 0.2203, 0.4371, 0.3189], ["Ru", "4e", 0, 0.0063, 0.25], ["Ge", "4e", 0, 0.6247, 0.25]], "relaxed_in": "r²SCAN", "starting_structure": "a calculated one from the Alexandria database"}, "ground_state": {"method": "r²SCAN", "program": "dft", "energy_above_hull_meV_per_atom": 73, "magnetic_order": "ferromagnetic", "kind_of_order_is_decided_in_this_method": false}, "notes_on_the_results": {"notes": ["At Ru the calculation gives a contact hyperfine field of −3.4 T, counted as positive along the crystal's net spin moment.", "By Löwdin's projections, Ru's d orbitals hold 7.45 electrons, and dxy + dx²−y² − (dxz + dyz)/2 − dz² is −0.06, with z along the axis of Vzz. These counts move charge from anions to cations, so they compare only between sites with like neighbours, and to about 0.03 electron. A positive imbalance makes Vzz more positive, but uneven p orbitals, which aren't counted, often outweigh it.", "The remaining notes are on the crystal's structure and ground state.", "The magnetic order is undecided, since a rougher run with opposed spins, which are slight within the atomic spheres, ended near or below parallel spins and wasn't followed up. DFT often gives a metal weak moments that the real one lacks, so this one's may not be real."]}, "run_times": {"this_property": ["r²SCAN single point with electric field gradients, 2 runs (12 atoms, spin-polarised): 75 s (240 k-points) and 1.7 min (504 k-points) on 16 vCPUs (AMD EPYC).", "r²SCAN single point (12 atoms, 240 k-points, spin-polarised): 87 s on 16 vCPUs (AMD EPYC).", "Together these used 70 vCPU-minutes."]}}